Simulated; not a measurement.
{"formula": "Ca(OH)Cl", "space_group": "P6_3mc", "property": "surface energy and band edges", "of": {"face": "(1 1 -2 0)", "termination": "CaOHCl, with CaOHCl at 1.93 Å beneath it as cut"}, "method": {"name": "r²SCAN on a slab, with HSE06 for the band edges that are marked so", "program": "dft", "known_error": "In our tests on ten faces, ionisation energies were on average 0.4 eV off in HSE06 and 0.8 in r²SCAN, and up to 1.1 and 1.7 too low (MgO), and seven faces' affinities 0.3 and 0.4 eV off on average, and up to 0.9 and 1.2; the surface energy is untested."}, "notes": ["The band edges are the crystal's own, and leave out the face's states in the gap.", "The slab is bare and stoichiometric. A learned potential (PET-OMat) chose its cut and starting positions, from which r²SCAN relaxed it, with its middle held. A reconstruction may have been missed.", "The remaining notes are on the crystal's structure and ground state.", "The gap in r²SCAN is typically 20 to 30% too narrow, by our tests."], "caution": "Some of these results are doubtful; see the notes after them.", "structure": {"cell": {"a": 3.866, "c": 9.81}, "sites": [["Ca", "2b", "1/3", "2/3", 0], ["O", "2a", 0, 0, 0.0667], ["H", "2a", 0, 0, 0.1652], ["Cl", "2b", "1/3", "2/3", 0.3164]], "relaxed_in": "r²SCAN", "starting_structure": "a calculated one from the Materials Project", "slab": {"atoms": 72, "thickness_A": 17.4, "surface_cell": {"a": 6.7, "b": 9.81, "gamma": 90.0}}}, "values": {"surface_energy_J_per_m2": 0.57, "ionisation_energy_eV": 6.88, "electron_affinity_eV": 0.76, "ionisation_energy_hse06_eV": 7.51, "electron_affinity_hse06_eV": 0.61, "gap_at_face_eV": 5.43, "filled_surface_states_above_valence_top_eV": 0.35, "empty_surface_states_below_conduction_bottom_eV": 0.35, "tensile_surface_stress_averaged_over_directions_N_per_m": 0.2, "outer_atoms_move_out_from_slab_middle_A": {"Ca": -0.17, "Cl": 0.26, "O": -0.2, "H": 0.07}}, "ground_state": {"method": "r²SCAN", "program": "dft", "energy_above_hull_meV_per_atom": 0, "magnetic_order": "none"}, "notes_on_the_results": {"notes": ["The lowest of the face's empty states lies only 1.11 eV under the vacuum level, and so may reach well outside the face.", "The gap is wider than any in our tests, so the band edges may be off by more than in those.", "The cut breaks 6.1 Ca–Cl (2.87 Å) and 6.1 Ca–O (2.33 Å) bonds per nm², besides 6.1 H–Cl (2.68 Å) contacts, for the two new faces together."]}, "run_times": {"this_property": ["The learned potential PET-OMat, first guess at the structure, which DFT may not use (8 atoms): 7 s on 4 vCPUs (AMD EPYC).", "The learned potential PET-OMat, screening and relaxations of candidate slabs, 5 runs (at most 128 atoms): from 70 s (1 face) to 13 min (13 faces) on 16 vCPUs (AMD EPYC), summing to 24 min.", "r²SCAN relaxation in a fixed cell, 4 runs (cell with vacuum): from 20 s (48 atoms, 6 k-points, 5 steps) to 54 s (48 atoms, 10 k-points, 6 steps) on 16 vCPUs (Intel Xeon), summing to 2.5 min.", "r²SCAN single point, 10 runs: from 11 s (8 atoms, 117 k-points) to 2.2 min (8 atoms, 1,680 k-points) on 4 vCPUs (Intel Xeon), summing to 8.1 min.", "r²SCAN single point, 14 runs: from 25 s (48 atoms, 9 k-points, cell with vacuum) to 9.0 min (88 atoms, 42 k-points, cell with vacuum) on 16 vCPUs, summing to 40 min.", "r²SCAN single point with band energies, 2 runs (cell with vacuum): 85 s (48 atoms, 18 k-points, bands at 21 k-points) and 93 s (72 atoms, 9 k-points, bands at 14 k-points) on 16 vCPUs (Intel Xeon).", "r²SCAN single point with band energies, 2 runs (8 atoms, bands at 1 k-point): 7 s (50 k-points) and 7 s (81 k-points) on 4 vCPUs (Intel Xeon).", "HSE06 single point with band energies (8 atoms, 50 k-points, bands at 1 k-point): 11 s on 16 vCPUs (Intel Xeon).", "HSE06 single point, 2 runs (cell with vacuum): 66 s (48 atoms, 4 k-points) and 72 s (32 atoms, 8 k-points) on 16 vCPUs (Intel Xeon).", "Together these used 20 vCPU-hours.", "These runs were for 7 cuts of its faces together."]}}